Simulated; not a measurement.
{"formula": "La3Co2Sn4", "space_group": "C2/m", "property": "magnetic ordering temperature, exchange couplings and magnons", "method": {"name": "r²SCAN linear response, with a classical Monte Carlo", "program": "The DFT code and UppASD 6.0.2"}, "notes": ["The spins are turned slightly, with all the electrons free to relax, and the energy is mapped on E = −Σ J e·e over pairs of unit vectors, so a positive J favours parallel spins.", "The model leaves out anisotropy, which can hold a collinear order against a small gain.", "The Curie–Weiss temperature is much rougher than an ordering temperature, and can have the wrong sign where couplings compete.", "A coupling's neighbours are the number of such pairs that an atom of its first site has, on average.", "The values leave out spin–orbit coupling.", "The remaining notes are on the crystal's structure and ground state.", "r²SCAN puts the magnetic metals Cr, Fe and Co too low in energy beside many of their compounds, so one that has been made can seem unstable, most of all where that element is among its competing phases.", "r²SCAN can give a metal moments that are too large, or that the real one lacks, and can choose the wrong order."], "caution": "Some of these results are doubtful; see the notes after them.", "structure": {"cell": {"a": 11.72, "b": 4.623, "c": 8.931, "beta": 105.94}, "sites": [["La", "2a", 0, 0, 0], ["La", "4i", 0.3726, 0, 0.313], ["Co", "4i", 0.3044, 0, 0.628], ["Sn", "4i", 0.0986, 0, 0.3962], ["Sn", "4i", 0.2916, 0, 0.9173]], "relaxed_in": "r²SCAN", "starting_structure": "a calculated one from the Alexandria database"}, "values": {"neel_temperature_K": null, "mean_field_temperature_K": null, "curie_weiss_temperature_K": -120, "model_keeps_the_order": false, "magnon_bandwidth_meV": null, "mean_spins_with_what_they_induce_μB": {"Co": 1.63}, "chief_couplings": [{"pair": "Co–Co", "distance_Å": 3.25, "neighbours": 1, "spins": "parallel", "J_meV": 4.5}, {"pair": "Co–Co", "distance_Å": 3.25, "neighbours": 1, "spins": "opposed", "J_meV": -3.1}, {"pair": "Co–Co", "distance_Å": 4.62, "neighbours": 2, "spins": "opposed", "J_meV": -15.6}, {"pair": "Co–Co", "distance_Å": 6.3, "neighbours": 2, "spins": "parallel", "J_meV": -0.8}, {"pair": "Co–Co", "distance_Å": 6.3, "neighbours": 2, "spins": "opposed", "J_meV": 0.7}, {"pair": "Co–Co", "distance_Å": 6.87, "neighbours": 1, "spins": "parallel", "J_meV": 2.8}, {"pair": "Co–Co", "distance_Å": 6.96, "neighbours": 1, "spins": "parallel", "J_meV": 2.4}, {"pair": "Co–Co", "distance_Å": 7.3, "neighbours": 2, "spins": "half opposed", "J_meV": -2.9}, {"pair": "Co–Co", "distance_Å": 7.3, "neighbours": 1, "spins": "parallel", "J_meV": 1.2}, {"pair": "Co–Co", "distance_Å": 7.3, "neighbours": 1, "spins": "parallel", "J_meV": 0.2}, {"pair": "Co–Co", "distance_Å": 8.36, "neighbours": 2, "spins": "opposed", "J_meV": 2.0}]}, "ground_state": {"method": "r²SCAN", "program": "dft", "energy_above_hull_meV_per_atom": 75, "magnetic_order": "antiferromagnetic"}, "notes_on_the_results": {"notes": ["In this calculation it is a metal.", "All of one atom's couplings add up to: Co +41.6 meV. In such a sum each counts as positive where it favours this order. The model fades them out between 12 and 24 Å, and each sum is of the faded ones, though the chief couplings are given whole. Pairs that the crystal's symmetry relates have different couplings in this order, which no Heisenberg model on a rigid lattice would give. One cause may be that the order strains the cell, so that the pairs' lengths differ from those listed by up to 0.06 Å. The couplings are therefore averaged, and then add up to: Co +37.6 meV. In the model, parallel spins lie 34 meV per spin above this order, with the structure held.", "Cooled in UppASD, the model ends in a spiral or canted state, 2.1 meV per spin below this order. That gain is 10.0% of the cooled state's energy. In that state the Co–Co pairs at 7.30 Å that are parallel in this order have a mean cosine of −0.73, and the Co–Co pairs at 8.36 Å that are opposed in this order have a mean cosine of +0.99. That is for the averaged couplings. With those that were calculated, a small turn lowers this order's energy.", "In a classical Monte Carlo (UppASD) the cooled state orders at 82 K, against 161 K in mean field. Since that state isn't the collinear order that was calculated, neither of its temperatures is given as a value. Couplings from small turns may not hold so far from the calculated order, so they suggest only that turning some spins would lower it.", "The response is on a k-mesh of 240 points, with a smearing of 0.1 eV.", "A metal's distant couplings converge slowly. In our test on 142 metals of up to 16 atoms, by the force theorem, a k-mesh 1.5 times as fine, with the couplings faded out by 36 Å, changed the mean-field temperature by a median 1%. It changed those stiffnesses and magnon speeds that we would give as values by a median 3%, and one in ten by over 14%, and it reversed the order's stability against small turns in 9 of the metals.", "The remaining notes are on the crystal's structure and ground state.", "In its magnetic order, a distortion shifts atoms by up to 0.03 Å, which is averaged out in the structure that is given."]}, "run_times": {"this_property": ["r²SCAN single point (18 atoms, 45 k-points, spin-polarised, light settings): 15 s on 16 vCPUs (AMD EPYC).", "r²SCAN single point with exchange couplings (18 atoms, 240 k-points, spin-polarised): 23 min on 60 vCPUs (Intel Xeon).", "UppASD, classical Heisenberg Monte Carlo temperature scan with the model's ground state (4 spins and 1,026 couplings per cell, supercells of some thousands of spins): 18 min on 2 vCPUs (AMD EPYC).", "Together these used 24 vCPU-hours."]}}